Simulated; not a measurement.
{"formula": "Pd3Zn", "space_group": "I4/mmm", "property": "Bader charges", "method": {"name": "r²SCAN, with Bader's analysis of the density", "program": "our DFT code", "known_error": "In our tests on over 100 crystals, our DFT code's and VASP's mean charges of an element differed by 0.01 e in the median, and by about 0.3 e at most, in perchlorates, where our DFT code's match a calculation with all the electrons."}, "notes": ["A Bader charge is not an oxidation state: in a salt it's usually smaller, and in an alloy it also counts how the atoms share the space.", "Our own script averages the atoms' charges, and gives any maximum of the density on a bond between two like atoms of a non-metal or metalloid to those atoms.", "Electrons between the atoms, as in an electride, count as an atom's unless the density has a maximum there."], "values": {"mean_charges_e": {"Pd": -0.19, "Zn": 0.56}, "mean_basin_volumes_Å3": {"Pd": 15.6, "Zn": 11.2}}, "structure": {"cell": {"a": 3.9, "c": 7.643}, "sites": [["Pd", "2a", 0, 0, 0], ["Pd", "4d", 0, 0.5, 0.25], ["Zn", "2b", 0, 0, 0.5]], "relaxed_in": "r²SCAN", "starting_structure": "a calculated one from the Materials Project"}, "ground_state": {"method": "r²SCAN", "program": "our DFT code", "energy_above_hull_meV_per_atom": 24, "magnetic_order": "none"}, "run_times": {"this_property": ["Our DFT code, r²SCAN single point with Bader charges (4 atoms, 3,456 k-points): 15 s on 4 vCPUs (AMD EPYC)."]}}